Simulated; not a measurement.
{"formula": "Ca3Au2Al9", "space_group": "Immm", "property": "Bader charges", "method": {"name": "r²SCAN, with Bader's analysis of the density", "program": "our DFT code", "known_error": "In our tests on over 100 crystals, our DFT code's and VASP's mean charges of an element differed by 0.01 e in the median, and by about 0.3 e at most, in perchlorates, where our DFT code's match a calculation with all the electrons."}, "notes": ["Sites are numbered by element in the order of the structure's list, and are given only where an element's atoms differ by 0.05 e or more.", "A Bader charge is not an oxidation state: in a salt it's usually smaller, and in an alloy it also counts how the atoms share the space.", "Our own script averages the atoms' charges, and gives any maximum of the density on a bond between two like atoms of a non-metal or metalloid to those atoms.", "Electrons between the atoms, as in an electride, count as an atom's unless the density has a maximum there.", "The values leave out spin–orbit coupling."], "values": {"mean_charges_e": {"Ca": 1.32, "Au": -2.64, "Al": 0.14}, "charges_of_unlike_sites_e": {"Al1": 0.09, "Al2": 0.32, "Al3": -0.01}, "mean_basin_volumes_Å3": {"Ca": 13.9, "Au": 33.1, "Al": 18.9}}, "structure": {"cell": {"a": 4.347, "b": 10.173, "c": 12.567}, "sites": [["Ca", "2a", 0, 0, 0], ["Ca", "4i", 0, 0, 0.3086], ["Au", "4h", 0, 0.2111, 0.5], ["Al", "2d", 0.5, 0, 0.5], ["Al", "8l", 0, 0.2821, 0.1312], ["Al", "8l", 0, 0.3688, 0.3372]], "relaxed_in": "r²SCAN", "starting_structure": "a calculated one from the Alexandria database"}, "ground_state": {"method": "r²SCAN", "program": "our DFT code", "energy_above_hull_meV_per_atom": 66, "magnetic_order": "none"}, "run_times": {"this_property": ["Our DFT code, r²SCAN single point with Bader charges (14 atoms, 324 k-points): 12 s on 16 vCPUs (AMD EPYC)."]}}